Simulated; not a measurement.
{"formula": "GeSe2", "space_group": "I-42d", "property": "a dopant's or impurity's charge states, levels and formation energy", "of": {"defect": "Fe on Ge's site"}, "series": ["Guests on Ge's site in GeSe2 (I-42d)", "Fe on Ge's site in different crystals"], "results": {"r²SCAN+rVV10": {"method": {"name": "r²SCAN+rVV10 supercell at one k-point, searched from several starting structures in PBEsol, corrected for its size, and set against HSE06's band edges, with the energies of the states that are stable or nearly so from a larger supercell of 96 atoms", "program": "VASP 6.6.1 for the supercells and the alignment of the band edges, and our DFT code for the host's permittivities, gap in HSE06 and competing phases, with our own scripts for the search, the relaxations and the size correction", "known_error": "As it's run here, against 45 measured levels of 3d metals on a site (19 in Si or Ge), this method was 0.21 eV off on average, or 17% of the gap (101% at worst), and mostly too high, where guessing mid-gap is 24% off. Any that it didn't find in the gap (8) count as at its edge. That missed our pass mark, since it often mistook the change from one guest to another. As it's run here, 30 levels of 3d metals were 0.19 eV from measured ones on average, or 22% of their mean depth, and mostly too high. Any that it didn't find in the gap (1) count as at its edge. The tests of the method as it's run here weren't blind: the calculation, and our rules for which values count, were refined after results on those cases had been seen, though nothing was fitted to them. With earlier builds and no larger supercell, a blind test passed our mark on 28 levels of Ti to Cu, nearly all in tetrahedral semiconductors, whose depths were 0.18 eV from measured ones on average (21% of the mean depth), though both in gaps of over 3.5 eV were 0.8 eV too high. Formation energies were checked only for 8 interstitial 3d metals in Si, and were 0.43 eV (16%) from measured ones on average, and mostly too low.", "formation_energies": "They are VASP's, all shifted by under 0.01 eV, which is our DFT code's difference from it on single points at a charge of −1, each with its own elements. That is because VASP's PAW files here are lighter."}, "values": {"host_band_gap_in_HSE06_eV": 2.38, "stable_charges": [1, 0, -1, -2], "transition_levels": [{"charges": "+1/0", "above_valence_band_eV": 0.15, "below_conduction_band_eV": 2.23}, {"charges": "0/-1", "above_valence_band_eV": 0.73, "below_conduction_band_eV": 1.64}, {"charges": "-1/-2", "above_valence_band_eV": 1.95, "below_conduction_band_eV": 0.43}], "formation_energy_with_fermi_level_at_valence_band_top_eV": {"+2": 1.35, "+1": 0.91, "0": 1.06, "-1": 1.79, "-2": 3.74, "-3": 6.48, "-4": 9.38}, "formation_energy_with_fermi_level_in_mid_gap_eV": 0.61, "growth_for_these_energies": {"favours_the_defect": "most", "chemical_potentials_from_elements_at_0_K_eV": {"Fe": -0.64, "Ge": -0.53}, "in_equilibrium_with": ["solid FeSe₂ from the Materials Project"]}, "unpaired_electrons": {"+1": 3, "0": 4, "-1": 5, "-2": 4}, "capture_of_a_carrier": {"charge_before": 0, "captures": "electron", "zero_phonon_line_eV": 1.64, "relaxation_energy_eV": 0.18, "mean_phonon_energy_meV": 26, "huang_rhys_factor": 6.9, "classical_barrier_to_nonradiative_capture_eV": 3.05, "emission_peak_if_radiative_eV": 1.47, "emission_width_at_300_K_eV": 0.23}, "further_charges_may_be_stable": true}, "bader_charges": {"method": "Bader's partition of r²SCAN+rVV10's density in our DFT code, on VASP's structures and spins, in units of e. They are usually much smaller than formal charges.", "by_the_cell's_charge": {"+1": {"guest": 0.95, "atom_that_it_replaces": 1.01, "nearest_neighbours": [{"element": "Se", "count": 4, "mean_charge": -0.44, "in_the_perfect_crystal": -0.5}]}, "0": {"guest": 0.99, "atom_that_it_replaces": 1.01, "nearest_neighbours": [{"element": "Se", "count": 4, "mean_charge": -0.52, "in_the_perfect_crystal": -0.5}]}, "−1": {"guest": 1.05, "atom_that_it_replaces": 1.01, "nearest_neighbours": [{"element": "Se", "count": 4, "mean_charge": -0.62, "in_the_perfect_crystal": -0.5}]}, "−2": {"guest": 0.91, "atom_that_it_replaces": 1.01, "nearest_neighbours": [{"element": "Se", "count": 4, "mean_charge": -0.66, "in_the_perfect_crystal": -0.5}]}}}, "second_code": {"method": "Our DFT code repeated the stable states in r²SCAN+rVV10 as single points on VASP's structures and spins, with its own PAW files and its own energies of the elements. It then searched each for a lower electronic state, with the spin free and the atoms held. The structures, the band edges, any change in a larger supercell and any hydrogen-like estimate are taken from the first calculation, so those aren't checked.", "levels_above_valence_band": {"(+1/0)": {"VASP_eV": 0.15, "dft_eV": 0.14, "difference_as_percent_of_the_gap": -0.5}, "(0/−1)": {"VASP_eV": 0.73, "dft_eV": 0.72, "difference_as_percent_of_the_gap": -0.3}, "(−1/−2)": {"VASP_eV": 1.95, "dft_eV": 1.94, "difference_as_percent_of_the_gap": -0.3}}, "formation_energy_from_the_elements_in_mid_gap": {"VASP_eV": 0.5, "dft_eV": 0.5, "difference_as_percent": -0.8}, "search_by_charge": {"+1": "It found no state more than 0.05 eV lower.", "0": "It found no state more than 0.05 eV lower.", "−1": "It found no state more than 0.05 eV lower.", "−2": "It found no state more than 0.05 eV lower."}}}, "HSE06": {"method": {"name": "HSE06 supercell at one k-point, with the atoms relaxed from where r²SCAN+rVV10 left them after a search in PBEsol, and also from where the other hybrid did, and corrected for its size, with r²SCAN+rVV10's changes of energy in a larger supercell of 96 atoms", "program": "Our DFT code, after the semilocal runs in VASP 6.6.1, with our own scripts for the search, the relaxations and the size correction", "known_error": "As it's run here, against 45 measured levels of 3d metals on a site (19 in Si or Ge), this method was 0.18 eV off on average, or 16% of the gap (101% at worst), where guessing mid-gap is 24% off. Any that it didn't find in the gap (7) count as at its edge. That missed our pass mark, since it often mistook the change from one guest to another. As it's run here, 30 levels of 3d metals were 0.18 eV from measured ones on average, or 21% of their mean depth. Any that it didn't find in the gap (5) count as at its edge. The tests of the method as it's run here weren't blind: the calculation, and our rules for which values count, were refined after results on those cases had been seen, though nothing was fitted to them."}, "values": {"host_band_gap_eV": 2.45, "stable_charges": [0, -1, -2], "transition_levels": [{"charges": "0/-1", "above_valence_band_eV": 0.43, "below_conduction_band_eV": 2.02}, {"charges": "-1/-2", "above_valence_band_eV": 1.73, "below_conduction_band_eV": 0.71}], "capture_of_a_carrier": {"charge_before": -2, "captures": "hole", "zero_phonon_line_eV": 1.73, "relaxation_energy_eV": 0.19, "mean_phonon_energy_meV": 31, "huang_rhys_factor": 6.3, "classical_barrier_to_nonradiative_capture_eV": 3.02, "emission_peak_if_radiative_eV": 1.54, "emission_width_at_300_K_eV": 0.25}}}, "DD-RSH-CAM": {"method": {"name": "DD-RSH-CAM supercell at one k-point, with the atoms relaxed from where r²SCAN+rVV10 left them after a search in PBEsol, and corrected for its size, with r²SCAN+rVV10's changes of energy in a larger supercell of 96 atoms", "program": "Our DFT code, after the semilocal runs in VASP 6.6.1, with our own scripts for the search, the relaxations and the size correction", "known_error": "As it's run here, against 42 measured levels of 3d metals on a site (19 in Si or Ge), this method was 0.23 eV off on average, or 19% of the gap (89% at worst), where guessing mid-gap is 24% off. Any that it didn't find in the gap (7) count as at its edge. That missed our pass mark, since it often mistook the change from one guest to another. It gave no value for 3 more. As it's run here, 27 levels of 3d metals were 0.44 eV from measured ones on average, or 51% of their mean depth. We count that as a miss. Any that it didn't find in the gap (7) count as at its edge. It gave no value for 3 more, which may be the harder ones. The tests of the method as it's run here weren't blind: the calculation, and our rules for which values count, were refined after results on those cases had been seen, though nothing was fitted to them."}, "values": {"host_band_gap_eV": 2.85, "stable_charges": [1, 0, -1, -2], "transition_levels": [{"charges": "+1/0", "above_valence_band_eV": 0.09, "below_conduction_band_eV": 2.77}, {"charges": "0/-1", "above_valence_band_eV": 0.46, "below_conduction_band_eV": 2.39}, {"charges": "-1/-2", "above_valence_band_eV": 1.92, "below_conduction_band_eV": 0.93}], "capture_of_a_carrier": {"charge_before": -2, "captures": "hole", "zero_phonon_line_eV": 1.92, "relaxation_energy_eV": 0.25, "mean_phonon_energy_meV": 30, "huang_rhys_factor": 8.4, "classical_barrier_to_nonradiative_capture_eV": 2.75, "emission_peak_if_radiative_eV": 1.67, "emission_width_at_300_K_eV": 0.28}}}}, "agreement": "The functionals r²SCAN+rVV10, HSE06 and DD-RSH-CAM agree that this defect can turn negative (an acceptor level), but not on whether it can also turn positive (a donor level): in r²SCAN+rVV10 and DD-RSH-CAM it is stable at a charge of +1, 0, −1 and −2; in HSE06 at 0, −1 and −2. A level counts here however deep it is, and needn't dope the crystal. Further charges may be stable in r²SCAN+rVV10. Of the levels that can be compared, (0/−1) differs most: r²SCAN+rVV10, HSE06 and DD-RSH-CAM put it 31%, 18% and 16% of the way up their gaps, and differ by 15% of the gap. These results aren't independent: the hybrids start from r²SCAN+rVV10's structures and spins, or from each other's, and try no other charge, and r²SCAN+rVV10 takes HSE06's band edges.", "formation_energy_from_the_elements_in_mid_gap": {"about": "The guest comes from its element at 0 K, and any atom that it replaces returns to its own, so no compound limits their chemical potentials. The Fermi level is in the middle of HSE06's gap, and each method has its own lowest charge there. The elements have r²SCAN's structures and magnetic orders in each method, but for weak moments and moves worth under 0.05 eV, and any change that r²SCAN found in a larger supercell is added in each. Unless it's noted otherwise, the r²SCAN and rev-vdW-DF2 values are VASP's, shifted by our DFT code's difference from it on single points in r²SCAN. The HSE06 value comes from the same code and supercells as its levels, with no dispersion forces. The rev-vdW-DF2 value comes from single points in VASP on r²SCAN's structures and spins, at each charge within 0.5 eV of the lowest in r²SCAN. HSE06's and rev-vdW-DF2's formation energies haven't been checked against measurements. HSE06's value rests on elemental Fe, and a hybrid is poorly suited to a magnetic metal.", "r²SCAN+rVV10": {"program": "VASP, shifted towards our DFT code", "charge": -1, "energy_eV": 0.5}, "HSE06": {"program": "our DFT code", "charge": -1, "energy_eV": 0.15, "by_charge_with_fermi_level_at_valence_band_top_eV": {"0": 0.95, "−1": 1.38, "−2": 3.11}}, "rev-vdW-DF2": {"program": "VASP, shifted towards our DFT code", "charge": -1, "energy_eV": 0.92}, "agreement": {"on_the_sign": "they agree", "spread_eV": 0.77, "spread_as_percent_of_the_mean_size": 147}}, "explaining_quantities": {"about": "These are for the first supercell, and the charges that came out stable, except those whose energy is only an estimate. Each functional relaxes from the last one's structure, and stops once it's predicted to gain under 8 meV more (16 in r²SCAN, after its first step), so distances may be a few hundredths of an Å off its own minimum, or still the last one's. One k-point can split bonds that should be equal, by as much as 6% for a soft centre in a narrow gap, and so a splitting of that size doesn't show a real distortion. A guest's move off its site may be false too. Orbitals are Kohn–Sham ones at the supercell's one k-point, which misses the band edges, and count from that functional's own valence-band top with no correction for the cell's charge, so they aren't transition levels. The nearest atoms needn't all be bonded.", "host_band_edges_on_r²SCAN+rVV10's_structure_with_the_mean_potentials_aligned": {"r²SCAN+rVV10": {"valence_band_top_eV": 0.0, "conduction_band_bottom_eV": 1.8}, "HSE06": {"valence_band_top_eV": -0.28, "conduction_band_bottom_eV": 2.09}}, "host_static_permittivity_in_r²SCAN_principal_values": [9.4, 9.4, 10.5], "r²SCAN+rVV10": {"moments_and_shares": "within VASP's atomic spheres", "nearest_atoms_of_the_replaced_atom_Å": {"Se": [2.37, 2.37, 2.37, 2.37]}, "by_charge": {"+1": {"nearest_atoms_Å": {"Se": [2.31, 2.31, 2.32, 2.32]}, "guest_off_its_site_Å": 0.13, "largest_move_of_a_host_atom_Å": 0.14, "the_cell's_moment_μB": 3, "moment_on_the_guest_μB": 3.07, "highest_filled_orbital": {"eV": -0.09, "percent_on_the_guest": 8}, "lowest_empty_orbital": {"eV": 0.07, "percent_on_the_guest": 16}}, "0": {"nearest_atoms_Å": {"Se": [2.34, 2.34, 2.35, 2.35]}, "guest_off_its_site_Å": 0.02, "largest_move_of_a_host_atom_Å": 0.15, "the_cell's_moment_μB": 4, "moment_on_the_guest_μB": 3.28, "highest_filled_orbital": {"eV": -0.01, "percent_on_the_guest": 10}, "lowest_empty_orbital": {"eV": 0.34, "percent_on_the_guest": 23}}, "-1": {"nearest_atoms_Å": {"Se": [2.38, 2.38, 2.38, 2.38]}, "guest_off_its_site_Å": 0.01, "largest_move_of_a_host_atom_Å": 0.08, "the_cell's_moment_μB": 5, "moment_on_the_guest_μB": 3.63, "highest_filled_orbital": {"eV": 0.31, "percent_on_the_guest": 19}, "lowest_empty_orbital": {"eV": 1.35, "percent_on_the_guest": 77}}, "-2": {"nearest_atoms_Å": {"Se": [2.37, 2.37, 2.37, 2.38]}, "guest_off_its_site_Å": 0.02, "largest_move_of_a_host_atom_Å": 0.13, "the_cell's_moment_μB": 4, "moment_on_the_guest_μB": 3.33, "highest_filled_orbital": {"eV": 1.27, "percent_on_the_guest": 77}, "lowest_empty_orbital": {"eV": 2.15, "percent_on_the_guest": 24}}}}, "HSE06": {"moments_and_shares": "Hirshfeld's and Voronoi's, in our DFT code", "nearest_atoms_of_the_replaced_atom_Å": {"Se": [2.36, 2.36, 2.36, 2.36]}, "by_charge": {"0": {"nearest_atoms_Å": {"Se": [2.35, 2.36, 2.36, 2.36]}, "guest_off_its_site_Å": 0.03, "largest_move_of_a_host_atom_Å": 0.14, "the_cell's_moment_μB": 4, "moment_on_the_guest_μB": 3.64, "highest_filled_orbital": {"eV": -0.11, "percent_on_the_guest": 3}, "lowest_empty_orbital": {"eV": 0.46, "percent_on_the_guest": 10}}, "-1": {"nearest_atoms_Å": {"Se": [2.39, 2.39, 2.39, 2.39]}, "guest_off_its_site_Å": 0.01, "largest_move_of_a_host_atom_Å": 0.07, "the_cell's_moment_μB": 5, "moment_on_the_guest_μB": 3.86, "highest_filled_orbital": {"eV": 0.13, "percent_on_the_guest": 7}, "lowest_empty_orbital": {"eV": 2.28, "percent_on_the_guest": 54}}, "-2": {"nearest_atoms_Å": {"Se": [2.44, 2.44, 2.44, 2.44]}, "guest_off_its_site_Å": 0.01, "largest_move_of_a_host_atom_Å": 0.12, "the_cell's_moment_μB": 4, "moment_on_the_guest_μB": 3.55, "highest_filled_orbital": {"eV": 0.55, "percent_on_the_guest": 13}, "lowest_empty_orbital": {"eV": 2.83, "percent_on_the_guest": 1}}}}, "DD-RSH-CAM": {"moments_and_shares": "Hirshfeld's and Voronoi's, in our DFT code", "nearest_atoms_of_the_replaced_atom_Å": {"Se": [2.36, 2.36, 2.36, 2.36]}, "by_charge": {"+1": {"nearest_atoms_Å": {"Se": [2.4, 2.42, 2.45, 2.47]}, "guest_off_its_site_Å": 0.16, "largest_move_of_a_host_atom_Å": 0.3, "the_cell's_moment_μB": 3, "moment_on_the_guest_μB": 4.21, "highest_filled_orbital": {"eV": -0.11, "percent_on_the_guest": 1}, "lowest_empty_orbital": {"eV": 0.62, "percent_on_the_guest": 3}}, "0": {"nearest_atoms_Å": {"Se": [2.39, 2.4, 2.42, 2.45]}, "guest_off_its_site_Å": 0.05, "largest_move_of_a_host_atom_Å": 0.2, "the_cell's_moment_μB": 4, "moment_on_the_guest_μB": 4.21, "highest_filled_orbital": {"eV": -0.09, "percent_on_the_guest": 1}, "lowest_empty_orbital": {"eV": 0.66, "percent_on_the_guest": 3}}, "-1": {"nearest_atoms_Å": {"Se": [2.41, 2.41, 2.41, 2.41]}, "guest_off_its_site_Å": 0.01, "largest_move_of_a_host_atom_Å": 0.09, "the_cell's_moment_μB": 5, "moment_on_the_guest_μB": 4.24, "highest_filled_orbital": {"eV": 0.02, "percent_on_the_guest": 3}, "lowest_empty_orbital": {"eV": 2.98, "percent_on_the_guest": 28}}, "-2": {"nearest_atoms_Å": {"Se": [2.48, 2.48, 2.49, 2.49]}, "guest_off_its_site_Å": 0.01, "largest_move_of_a_host_atom_Å": 0.14, "the_cell's_moment_μB": 4, "moment_on_the_guest_μB": 3.76, "highest_filled_orbital": {"eV": 0.38, "percent_on_the_guest": 6}, "lowest_empty_orbital": {"eV": 3.25, "percent_on_the_guest": 0}}}}}, "structure": {"host": {"relaxed_in": "r²SCAN+rVV10", "relaxed_by": "our DFT code", "cell": {"a": 5.793, "c": 9.642}, "sites": [["Ge", "4a", 0, 0, 0], ["Se", "8d", 0.2477, 0.25, 0.125]], "starting_structure": "a calculated one from the Materials Project"}, "defect_in_r²SCAN+rVV10": {"supercell_vectors_Å": [[-11.586, 0.0, 0.0], [0.0, -11.586, 0.0], [-5.793, -5.793, 9.642]], "the_16_nearest_atoms_from_the_guest_by_charge_Å": {"+1": [["Se", 1.41, 1.34, 1.25], ["Se", -1.39, -1.39, 1.22], ["Se", 1.56, -1.4, -0.99], ["Se", -1.52, 1.42, -1.03], ["Ge", -2.93, 0.0, -2.32], ["Ge", 2.96, 0.01, -2.3], ["Ge", 0.0, 2.83, 2.5], ["Ge", 0.02, -2.87, 2.49], ["Se", -1.47, -1.44, -3.51], ["Se", 1.5, 1.44, -3.51], ["Se", 1.46, -1.44, 3.72], ["Se", -1.42, 1.41, 3.75], ["Se", -4.29, -1.45, -1.04], ["Se", 1.45, 4.32, -1.07], ["Se", -1.4, -4.35, -1.09], ["Se", -1.42, 4.3, 1.31]], "0": [["Se", 1.53, -1.41, -1.06], ["Se", -1.44, -1.49, 1.09], ["Se", -1.47, 1.45, -1.11], ["Se", 1.43, 1.51, 1.09], ["Ge", -2.9, 0.05, -2.36], ["Ge", 0.01, 2.9, 2.36], ["Ge", -0.03, -2.89, 2.37], ["Ge", 2.91, 0.0, -2.36], ["Se", 1.44, -1.46, 3.57], ["Se", -1.47, -1.42, -3.58], ["Se", 1.48, 1.45, -3.58], ["Se", -1.43, 1.48, 3.61], ["Se", -4.34, -1.41, -1.19], ["Se", -1.42, -4.33, -1.23], ["Se", 1.43, -4.34, 1.2], ["Se", -4.33, 1.45, 1.24]], "-1": [["Se", 1.5, -1.44, -1.16], ["Se", -1.47, -1.46, 1.17], ["Se", -1.46, 1.46, -1.17], ["Se", 1.43, 1.49, 1.18], ["Ge", -0.08, -2.88, 2.38], ["Ge", 2.89, -0.04, -2.37], ["Ge", -2.89, 0.07, -2.38], ["Ge", 0.04, 2.89, 2.39], ["Se", 1.44, -1.45, 3.56], ["Se", -1.47, -1.43, -3.56], ["Se", 1.46, 1.45, -3.56], ["Se", -1.45, 1.46, 3.59], ["Se", 1.4, -4.34, 1.22], ["Se", -4.35, -1.42, -1.21], ["Se", -1.45, -4.35, -1.22], ["Se", 1.43, 4.36, -1.21]], "-2": [["Se", 1.44, 1.47, 1.17], ["Se", 1.47, -1.45, -1.16], ["Se", -1.47, -1.46, 1.16], ["Se", -1.48, 1.45, -1.16], ["Ge", -0.11, -2.88, 2.37], ["Ge", -2.88, 0.09, -2.37], ["Ge", 2.9, -0.1, -2.36], ["Ge", 0.09, 2.88, 2.39], ["Se", 1.48, 1.44, -3.53], ["Se", -1.46, -1.44, -3.55], ["Se", 1.44, -1.47, 3.54], ["Se", -1.43, 1.46, 3.57], ["Se", 1.44, 4.34, -1.2], ["Se", -4.34, 1.44, 1.23], ["Se", -1.43, -4.36, -1.21], ["Se", 1.41, -4.36, 1.25]]}}}, "notes": {"on all the methods": ["Charges from +2 to −4 were calculated, in a supercell of 48 atoms whose images lie 11.6 Å apart. There, at one mean-value k-point, away from Γ, VASP relaxed 76 defect structures with PBEsol, and then, with r²SCAN+rVV10, the best at each charge that the defect held. A relaxation stops, often at its first step in the second functional, once it is predicted to gain under 4 meV more in the first or 8 meV in the second (16 after its first step), and that gain is counted. One that runs out of steps may have up to 50 meV left. The size correction (after Kumagai and Oba) uses a static permittivity of 9.4 to 10.5 by axis. Of the structures in PBEsol, 32 began from random distortions, at charges of +2, +1, 0, −1, −2 and −3. Where PBEsol left other forms near the best there, the lowest few were relaxed in r²SCAN+rVV10 too. Last, six in PBEsol began from the best structure of a nearby charge. That stage found no clearly lower state that is counted.", "Only the nearest neighbours are listed, so longer bonds may be left out.", "Every value leaves out spin–orbit coupling, which in r²SCAN+rVV10 narrows the host's gap by 0.06 eV (4%).", "The host was relaxed with its symmetry kept. On a coarser k-mesh that both codes took, VASP's gap with the supercell's PAW files differs from our DFT code's in HSE06 by +0.000 eV (+0.0%), and in DD-RSH-CAM by −0.019 eV (−0.7%).", "DD-RSH-CAM's share of exact exchange comes from the electronic permittivity in r²SCAN, and wasn't made self-consistent. Fitted to the screening in the random-phase approximation on r²SCAN's bands, its inverse range is 1.19 Å⁻¹.", "The search can still miss a lower structure. In 91 settled defects of a random sample, twelve further random starting structures at each charge that they held lowered the least energy at some Fermi level by over 0.1 eV in 11, in r²SCAN's first supercell. The median of those falls was 0.4 eV (17% of the gap), and the largest 1.9 eV. Counting unstable charges too, 27 of 424 states fell by over 0.1 eV. This record's values include no such further random structures.", "To scale any error here, 0.1 eV is 4.2% of this crystal's gap in HSE06. The tests and other runs of ours that the methods' notes cite mostly used earlier builds of the programs."], "on r²SCAN+rVV10": ["At a charge of −4, HSE06's search found another spin lower, by up to 0.60 eV. That may not have been run or counted in r²SCAN, so its energy there may be too high, and a level wrong or missing.", "Aligned by the mean electrostatic potential, HSE06's valence-band top lies 0.28 eV below r²SCAN+rVV10's, and its conduction-band bottom 0.29 eV above r²SCAN+rVV10's, whose gap is 1.80 eV with the supercell's settings. Unless it is said below, a deep level stays put while those edges move, so its depth changes by that edge's shift.", "With r²SCAN+rVV10, VASP also relaxed the states that are stable or nearly so in a larger supercell, of 96 atoms whose images lie 15.1 Å apart, and corrected them likewise. That changed their energies by +0.01 eV at +1, 0.00 eV at 0, −0.01 eV at −1 and −0.03 eV at −2. The results include those changes, while the structures and the relaxation that follows a capture are the first cell's. Any other charge takes the change of the nearest one that was repeated. Counting from the valence-band top, the first cell alone gave (+1/0) at 0.16 eV; (0/−1) at 0.73 eV; (−1/−2) at 1.98 eV.", "At a charge of −2, with four unpaired electrons and 92% of the atoms' spin on one Fe, it has 4 Se at 2.37 Å, where Ge had 4 Se at 2.37 Å. At a charge of −1, with five unpaired electrons and 83% of the atoms' spin on one Fe, it has 4 Se at 2.38 Å, where Ge had 4 Se at 2.37 Å. At a charge of 0, with four unpaired electrons and 88% of the atoms' spin on one Fe, it has 4 Se at 2.34 Å, where Ge had 4 Se at 2.37 Å. At a charge of +1, with three unpaired electrons and 87% of the atoms' spin on one Fe, it has 4 Se at 2.32 Å, where Ge had 4 Se at 2.37 Å.", "At a charge of 0 the defect can capture an electron from the conduction-band bottom, which frees 1.64 eV. The atoms then move, by 2.2 amu^½ Å in mass-weighted distance, and give 0.18 eV to phonons, so the emission peaks at 1.47 eV. Of that relaxation, 0.06 eV is the correction for the cell's size, mostly for the ions' polarisation beyond it. The motion and its forces are only those within the cell. By the forces that set off that motion, the phonons' mean energy is 26 meV, and so the Huang–Rhys factor is 6.9. That makes the band 0.16 eV wide at half its height in the cold, and 0.23 eV at 300 K. The two states' parabolas cross 3.0 eV up, which is the classical barrier to capture without light. Any error in HSE06's gap passes into these energies. Stiff modes rule the phonons' mean energy, so the Huang–Rhys factor is a lower bound. This isn't the light of a transition within Fe's own d or f shells, which wasn't calculated. In our tests of an earlier version of this method in GaN, emission peaks were 0.15 to 0.9 eV too low, or 4 to 26% of its gap.", "Where Fe has a partly filled d or f shell, its levels are less sure, since r²SCAN misplaces such a shell.", "With the Fermi level less than 0.58 eV below the conduction-band bottom its energy is below zero, so it would form until it had pushed the Fermi level back.", "At a charge of +2, where it isn't stable, the last carriers may be the band's own, which only so small a cell holds near the defect. The size correction reaches 2.4 eV in the first supercell, so the energy at a charge of −4 is less sure. The level (+1/0) lies inside r²SCAN's own valence band, and would leave the gap if it moved with that edge to HSE06's.", "The chemical potentials rest on energies at 0 K in r²SCAN+rVV10, by our DFT code, of the elements, the host and any competing phases, each relaxed within its symmetry and searched for lower magnetic states in small cells. Those phases were picked from lists of known and predicted crystals by earlier calculations and learned potentials' estimates, so one may have been missed. Unmeasured cells that seem to be only the host with a little of the guest weren't counted.", "The formation energy depends only on the difference between the two chemical potentials, and other pairs may give the same."], "on HSE06": ["Our DFT code then relaxed the perfect cell and twelve of the defect's structures in HSE06, on the same lattice but without dispersion forces. The perfect cell's atoms moved by up to 0.02 Å, which gained 0.05 eV, and the defect's structures were given the same moves beforehand. The valence-band top and the gap of 2.44 eV are HSE06's by our DFT code for the crystal's own cell, whose atoms were relaxed likewise, but on a k-mesh and with its symmetry kept. That widened the gap by 0.07 eV.", "At each structure's end our DFT code searched for a lower electronic state, with the net spin free. The atoms were held in that search, so it can miss a state that is lower only once they have moved. At a charge of −4 the state that counts is that search's, with four unpaired electrons, and lies 0.60 eV below the state with two unpaired electrons from which the search began, which is part of its gain on relaxing.", "At a charge of −3 the defect was also relaxed from the structure and spin that it has in DD-RSH-CAM, which gave the state that counts, whose gain on relaxing is from there.", "With r²SCAN+rVV10, VASP also relaxed the states that are stable or nearly so in a larger supercell, of 96 atoms whose images lie 15.1 Å apart, and corrected them likewise. That changed their energies by +0.01 eV at +1, 0.00 eV at 0, −0.01 eV at −1 and −0.03 eV at −2. HSE06 wasn't run in that cell, and its energies at those charges are given the same changes. Any other charge takes the change of the nearest one that was repeated.", "As the Fermi level rises through the gap, the defect's charge goes from 0 to −1, then −2. (0/−1) lies 0.43 eV above the valence-band top and 2.02 eV below the conduction-band bottom. (−1/−2) lies 1.73 eV above the valence-band top and 0.71 eV below the conduction-band bottom. No positive state was found to be stable in the gap (though the crossing (+1/0) lies only 0.08 eV inside the valence band).", "Counting from the valence-band top, the study from r²SCAN+rVV10's energies, in HSE06's gap of 2.38 eV on r²SCAN's structure, has (+1/0) at 0.15 eV; (0/−1) at 0.73 eV; (−1/−2) at 1.95 eV.", "At a charge of −2, with four unpaired electrons and 89% of the atoms' spin on one Fe, it has 4 Se at 2.44 Å, where Ge had 4 Se at 2.36 Å. At a charge of −1, with five unpaired electrons and 77% of the atoms' spin on one Fe, it has 4 Se at 2.39 Å, where Ge had 4 Se at 2.36 Å. At a charge of 0, with four unpaired electrons and 84% of the atoms' spin on one Fe, it has 4 Se at 2.36 Å, where Ge had 4 Se at 2.36 Å.", "The defect's own relaxation in HSE06 gained 0.21 eV at +2, 0.06 eV at +1, 0.03 eV at 0, 0.02 eV at −1, 0.11 eV at −2, 0.05 eV at −3 and 0.69 eV at −4.", "At a charge of −2 the defect can capture a hole from the valence-band top, which frees 1.73 eV. The atoms then move, by 1.7 amu^½ Å in mass-weighted distance, and give 0.19 eV to phonons, so the emission peaks at 1.54 eV. Of that relaxation, 0.08 eV is the correction for the cell's size, mostly for the ions' polarisation beyond it. The motion and its forces are only those within the cell. By the forces that set off that motion, the phonons' mean energy is 31 meV, and so the Huang–Rhys factor is 6.3. That makes the band 0.18 eV wide at half its height in the cold, and 0.25 eV at 300 K. The two states' parabolas cross 3.0 eV up, which is the classical barrier to capture without light. Any error in HSE06's gap passes into these energies. Stiff modes rule the phonons' mean energy, so the Huang–Rhys factor is a lower bound. This isn't the light of a transition within Fe's own d or f shells, which wasn't calculated. This hybrid's light, as it's calculated here, wasn't checked against measurement.", "Where Fe has a partly filled d or f shell, its levels are less sure, since its starting structures and spins come from semilocal functionals, and a hybrid too can misplace such a shell.", "HSE06 often makes so wide a gap too narrow, by a few tenths of an eV or, in the widest, by over 2 eV, so levels may lie further from one edge or both than is given, and one just inside the true gap may be missed."], "on DD-RSH-CAM": ["Our DFT code then relaxed the perfect cell and twelve of the defect's structures in DD-RSH-CAM, on the same lattice but without dispersion forces. The perfect cell's atoms moved by up to 0.02 Å, which gained 0.07 eV, and the defect's structures were given the same moves beforehand. The valence-band top and the gap of 2.85 eV are DD-RSH-CAM's by our DFT code for the crystal's own cell, whose atoms were relaxed likewise, but on a k-mesh and with its symmetry kept. That widened the gap by 0.09 eV. DD-RSH-CAM's share of exact exchange falls from 100% at short range to 14% at long range, which is the inverse of the crystal's electronic permittivity, and is half way between at 0.4 Å.", "At each structure's end our DFT code searched for a lower electronic state, with the net spin free. The atoms were held in that search, so it can miss a state that is lower only once they have moved. At a charge of −4 the state that counts is that search's, with four unpaired electrons, and lies 1.56 eV below the state with two unpaired electrons from which the search began, which is part of its gain on relaxing.", "With r²SCAN+rVV10, VASP also relaxed the states that are stable or nearly so in a larger supercell, of 96 atoms whose images lie 15.1 Å apart, and corrected them likewise. That changed their energies by +0.01 eV at +1, 0.00 eV at 0, −0.01 eV at −1 and −0.03 eV at −2. DD-RSH-CAM wasn't run in that cell, and its energies at those charges are given the same changes. Any other charge takes the change of the nearest one that was repeated.", "As the Fermi level rises through the gap, the defect's charge goes from +1 to 0, then −1, then −2. (+1/0) lies 0.09 eV above the valence-band top and 2.77 eV below the conduction-band bottom. (0/−1) lies 0.46 eV above the valence-band top and 2.39 eV below the conduction-band bottom. (−1/−2) lies 1.92 eV above the valence-band top and 0.93 eV below the conduction-band bottom.", "Counting from the valence-band top, the study from r²SCAN+rVV10's energies, in HSE06's gap of 2.4 eV, has (+1/0) at 0.15 eV; (0/−1) at 0.73 eV; (−1/−2) at 1.95 eV. That puts (+1/0) 2.23 eV, (0/−1) 1.64 eV and (−1/−2) 0.43 eV below HSE06's conduction-band bottom.", "At a charge of −2, with four unpaired electrons and 94% of the atoms' spin on one Fe, it has 4 Se at 2.48 Å, where Ge had 4 Se at 2.36 Å. At a charge of −1, with five unpaired electrons and 85% of the atoms' spin on one Fe, it has 4 Se at 2.41 Å, where Ge had 4 Se at 2.36 Å. At a charge of 0, with four unpaired electrons and 81% of the atoms' spin on one Fe, it has 4 Se at 2.39 to 2.45 Å, where Ge had 4 Se at 2.36 Å. At a charge of +1, with three unpaired electrons and 73% of the atoms' spin on one Fe, it has 4 Se at 2.40 to 2.47 Å, where Ge had 4 Se at 2.36 Å.", "The defect's own relaxation in DD-RSH-CAM gained 0.72 eV at +2, 0.34 eV at +1, 0.20 eV at 0, 0.07 eV at −1, 0.29 eV at −2, 0.88 eV at −3 and 2.00 eV at −4.", "At a charge of −2 the defect can capture a hole from the valence-band top, which frees 1.92 eV. The atoms then move, by 2.1 amu^½ Å in mass-weighted distance, and give 0.25 eV to phonons, so the emission peaks at 1.67 eV. Of that relaxation, 0.09 eV is the correction for the cell's size, mostly for the ions' polarisation beyond it. The motion and its forces are only those within the cell. By the forces that set off that motion, the phonons' mean energy is 30 meV, and so the Huang–Rhys factor is 8.4. That makes the band 0.21 eV wide at half its height in the cold, and 0.28 eV at 300 K. The two states' parabolas cross 2.8 eV up, which is the classical barrier to capture without light. Any error in DD-RSH-CAM's gap passes into these energies. Stiff modes rule the phonons' mean energy, so the Huang–Rhys factor is a lower bound. This isn't the light of a transition within Fe's own d or f shells, which wasn't calculated. This hybrid's light, as it's calculated here, wasn't checked against measurement.", "Where Fe has a partly filled d or f shell, its levels are less sure, since its starting structures and spins come from semilocal functionals, and a hybrid too can misplace such a shell.", "The level (+1/0) lies so near the valence-band top that the charge +1 may not be stable.", "The search can miss holes that are trapped on separate anions, and the hybrid was given a further start for them only where its notes say so, on one choice of atoms. So a state with several holes may lie lower than any here, by some tenths of an eV or more, which would move or add levels on the valence band's side."]}, "run_times": ["HSE06 single point, with a search for lower states, in our DFT code, 2 runs (48 atoms): 265 to 313 s each on 8 vCPUs (AMD EPYC).", "HSE06 relaxation, with a search for lower states, in our DFT code, 14 runs (48 atoms): 195 to 6,970 s each on 8 vCPUs (AMD EPYC, Intel Xeon).", "HSE06 band edges of the host in our DFT code, 2 runs (6 atoms): 18 to 33 s each on 16 vCPUs (AMD EPYC, Intel Xeon).", "HSE06 relaxation of the host's own cell in our DFT code (6 atoms): 11 s on 8 vCPUs (AMD EPYC).", "DD-RSH-CAM single point, with a search for lower states, in our DFT code, 2 runs (48 atoms): 684 to 883 s each on 8 vCPUs (AMD EPYC, Intel Xeon).", "DD-RSH-CAM relaxation, with a search for lower states, in our DFT code, 14 runs (48 atoms): 345 to 17,032 s each on 8 vCPUs (AMD EPYC, Intel Xeon).", "DD-RSH-CAM band edges of the host in our DFT code, 2 runs (6 atoms): 20 to 39 s each on 16 vCPUs (AMD EPYC, Intel Xeon).", "DD-RSH-CAM relaxation of the host's own cell in our DFT code (6 atoms): 17 s on 8 vCPUs (AMD EPYC).", "HSE06 single point of a reference in our DFT code, 2 runs (1 to 2 atoms): 22 to 43 s each on 8 vCPUs (AMD EPYC).", "r²SCAN+rVV10 single point, with a search for lower states, in our DFT code, 5 runs (48 atoms): 47 to 528 s each on 8 vCPUs (AMD EPYC, Intel Xeon).", "r²SCAN+rVV10 single point of a reference in our DFT code, 2 runs (1 to 2 atoms): 4 to 6 s each on 8 vCPUs (AMD EPYC, Intel Xeon)."]}